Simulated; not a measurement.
{"formula": "BaNdMn2O5", "space_group": "P4/mmm", "property": "orbital make-up of the electronic states", "method": {"name": "r²SCAN+U (U = 1.7 eV on Mn), with Löwdin's projections of the states", "program": "our DFT code", "known_error": "In our tests on eleven compounds of Cr to Ni, VASP's U, which acts on other orbitals than our DFT code's, gave the d states 1 to 9 points more of the valence edge, in one made the lowest empty state another band's, and moved the d states' centre up by up to 0.4 eV and the anion's p down by up to 0.6 in the five where those were compared, while another choice of orbitals often changes a share by 10 to 60% of itself."}, "notes": ["Our DFT code projects the states on free atoms' orbitals, made orthogonal by Löwdin's method, and our own script averages over energy, so counts and shares are approximate.", "A shell's centre is the mean energy of the middle 80% of its filled states, over all its element's atoms, and its marks are the means around their 10% and 90% points. Its count includes its share of the bonds, so a formally empty shell has one too.", "What a shell has below the lowest energy that is counted, as in the 2s bands of N, O and F, is left out, so its count can be short.", "Energies are from the Fermi level, and states are counted down to −12 eV, or −17 for Ba 5p. A shell may have gaps between its marks, so its centre is a mean and needn't be a level. Weight in a distant band can pull a mark far out, and the centre too.", "The U lowers the filled states of the shell that it acts on and raises the empty ones, so these figures depend on its size.", "Densities of states are of both spins, and are converged to about 5%, except beside narrow peaks and in dips. Those at the Fermi level are averaged over about 0.1 eV, so beside a steep edge they take in its tail.", "The rest of the states lies in shells that aren't named, such as most elements' outer s, or in no orbital, as between the atoms. Most metals' empty p shells aren't projected on, so their neighbours' counts and shares take in part of that weight.", "The empty d shell of Ba is projected on for the shares, and not for the counts.", "The d shells of Ba and Nd are wide enough to take in part of the neighbours' states, so their weight in the filled states and at the Fermi level can be too high.", "These states are calculated without spin–orbit coupling, which would split Ba 5p.", "The remaining notes are on the crystal's structure and ground state.", "Nd is calculated as trivalent, with its 4f electrons held in the core, so their moment and levels are left out. Its PAW file is pslibrary's, regenerated with an added f projector that was set by agreement with VASP.", "r²SCAN+U can choose the wrong magnetic order, or give one to a crystal that really has none."], "caution": "The crystal's structure or ground state is in some doubt; see the notes after the results.", "values": {"filled_shells": {"Ba 5p": {"electrons_per_atom": 5.9, "centre_eV": -12.62, "lower_mark_eV": -12.9, "upper_mark_eV": -11.8}, "Nd 5d": {"electrons_per_atom": 1.3, "centre_eV": -4.5, "lower_mark_eV": -6.1, "upper_mark_eV": -2.5}, "Mn 3d": {"electrons_per_atom": 5.1, "centre_eV": -3.91, "lower_mark_eV": -6.0, "upper_mark_eV": -1.4}, "O 2p": {"electrons_per_atom": 5.1, "centre_eV": -3.87, "lower_mark_eV": -5.9, "upper_mark_eV": -2.0}}, "states_at_the_fermi_level_per_eV_per_atom": 0.083, "mean_states_per_eV_per_atom_in_ranges_from_the_fermi_level": {"−1.5 to 0 eV": 0.19, "−0.3 to 0 eV": 0.097, "0 to 0.3 eV": 0.077, "0 to 1.5 eV": 0.063}, "shares_at_the_fermi_level_percent": {"Mn 3d": 52, "O 2p": 38, "Nd 5d": 1, "the rest": 9}, "states_at_the_fermi_level_per_eV_per_atom_of_its_element": {"Ba 5d": 0.002, "Nd 5d": 0.007, "Mn 3d": 0.19, "O 2p": 0.057}}, "structure": {"cell": {"a": 3.981, "c": 7.709}, "sites": [["Ba", "1a", 0, 0, 0], ["Nd", "1b", 0, 0, 0.5], ["Mn", "2h", 0.5, 0.5, 0.2614], ["O", "1c", 0.5, 0.5, 0], ["O", "4i", 0, 0.5, 0.3057]], "relaxed_in": "r²SCAN+U (U = 1.7 eV on Mn)", "starting_structure": "a calculated one from the Materials Project"}, "ground_state": {"method": "r²SCAN+U", "program": "our DFT code", "energy_above_hull_meV_per_atom": 0, "magnetic_order_without_4f_moments": "antiferromagnetic", "kind_of_order_is_decided_in_this_method": false}, "notes_on_the_results": {"notes": ["Within 1.5 eV of the Fermi level the density of states, per eV and atom and averaged over about 0.1 eV, is highest (0.65) at −1.30 eV. It stays above half of that from −1.43 to −1.18 eV. Within 1.5 eV of the Fermi level it is lowest (0.040) at −0.95 eV.", "The remaining notes are on the crystal's structure and ground state.", "The Mn ions lie on a symmetry axis and, by a rough count from the net moment, may have their d level partly filled, and no run started from a Jahn–Teller distortion that alternates from ion to ion. So r²SCAN+U could have missed a gap that needs such a distortion, or an order of the orbitals or charges.", "The electrons with a U may settle in several states, and this is the lowest that a search found in this cell.", "The crystal comes out as a metal with its U, which suits insulators: a U favours moments, and an order of charges or orbitals that would open a gap can be missed."]}, "run_times": {"this_property": ["Our DFT code, r²SCAN+U single point with density of states, 2 runs (9 atoms, 405 k-points, 2,601-point k-mesh for the density of states, spin-polarised): 38 to 48 s each on 16 vCPUs (AMD EPYC).", "Of these, the runs added for the analysis of the shells (methods run: r²SCAN+U) used 13 vCPU-minutes.", "Of these, the runs added for the analysis of the Fermi level (methods run: r²SCAN+U) used 10 vCPU-minutes.", "A calculation may also rest on runs that weren't added for it."]}}